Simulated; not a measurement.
{"formula": "IrPtCuGa", "space_group": "F-43m", "property": "orbital make-up of the electronic states", "method": {"name": "r²SCAN, with Löwdin's projections of the states", "program": "our DFT code", "known_error": "In our tests on 61 crystals, our DFT code and VASP agreed within 0.05 eV on a centre and 1 point on a share nine times in ten, but another choice of orbitals often changes a share by 10 to 60% of itself, and typically moves a centre by 0.1 eV, or by 0.3 for an early metal's d and 0.7 for a metal's p."}, "notes": ["Our DFT code projects the states on free atoms' orbitals, made orthogonal by Löwdin's method, and our own script averages over energy, so counts and shares are approximate.", "A shell's centre is the mean energy of the middle 80% of its filled states, over all its element's atoms, and its marks are the means around their 10% and 90% points. Its count includes its share of the bonds, so a formally empty shell has one too.", "Energies are from the Fermi level, and states are counted down to −12 eV, or −17 for Ga 4s and Ga 4p. A shell may have gaps between its marks, so its centre is a mean and needn't be a level. Weight in a distant band can pull a mark far out, and the centre too.", "Densities of states are of both spins, and are converged to about 5%, except beside narrow peaks and in dips. Those at the Fermi level are averaged over about 0.1 eV, so beside a steep edge they take in its tail.", "The rest of the states lies in shells that aren't named, such as most elements' outer s, or in no orbital, as between the atoms. Most metals' empty p shells aren't projected on, so their neighbours' counts and shares take in part of that weight.", "These states are calculated without spin–orbit coupling, which would split Ir 5d and Pt 5d."], "structure": {"cell": {"a": 6.01}, "sites": [["Ir", "4a", 0, 0, 0], ["Pt", "4b", 0.5, 0.5, 0.5], ["Cu", "4c", 0.25, 0.25, 0.25], ["Ga", "4d", 0.75, 0.75, 0.75]], "relaxed_in": "r²SCAN", "starting_structure": "a calculated one from the Alexandria database"}, "values": {"filled_shells": {"Ir 5d": {"electrons_per_atom": 8.2, "centre_eV": -2.69, "lower_mark_eV": -5.5, "upper_mark_eV": -0.6}, "Pt 5d": {"electrons_per_atom": 9.0, "centre_eV": -3.75, "lower_mark_eV": -5.9, "upper_mark_eV": -1.3}, "Cu 3d": {"electrons_per_atom": 9.7, "centre_eV": -2.54, "lower_mark_eV": -4.5, "upper_mark_eV": -1.0}, "Ga 4s": {"electrons_per_atom": 1.2, "centre_eV": -7.81, "lower_mark_eV": -9.9, "upper_mark_eV": -2.5}, "Ga 4p": {"electrons_per_atom": 2.4, "centre_eV": -4.72, "lower_mark_eV": -7.5, "upper_mark_eV": -1.5}}, "states_at_the_fermi_level_per_eV_per_atom": 0.33, "mean_states_per_eV_per_atom_in_ranges_from_the_fermi_level": {"−1.5 to 0 eV": 0.89, "−0.3 to 0 eV": 0.4, "0 to 0.3 eV": 0.25, "0 to 1.5 eV": 0.32}, "shares_at_the_fermi_level_percent": {"Ir 5d": 47, "Pt 5d": 22, "Cu 3d": 13, "Ga 4p": 8, "Ga 4s": 1, "the rest": 9}, "states_at_the_fermi_level_per_eV_per_atom_of_its_element": {"Ir 5d": 0.61, "Pt 5d": 0.29, "Cu 3d": 0.17, "Ga 4s": 0.017, "Ga 4p": 0.1}}, "ground_state": {"method": "r²SCAN", "program": "our DFT code", "energy_above_hull_meV_per_atom": 53, "magnetic_order": "none"}, "notes_on_the_results": {"notes": ["Within 1.5 eV of the Fermi level the density of states, per eV and atom and averaged over about 0.1 eV, is highest (1.53) at −0.85 eV. It stays above half of that from −1.18 to −0.38 eV. Within 1.5 eV of the Fermi level it is lowest (0.15) at +0.40 eV."]}, "run_times": {"this_property": ["Our DFT code, r²SCAN single point with density of states (4 atoms, 10×10×10 k-mesh, 19×19×19 k-mesh for the density of states): 21 s on 4 vCPUs (AMD EPYC)."]}}